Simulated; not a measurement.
{"formula": "Cd4Te3S", "space_group": "Pmn2_1", "property": "point defect", "of": {"defect": "interstitial S"}, "method": {"name": "HSE06 supercell at one k-point, with the atoms held where r²SCAN+rVV10 left them after a search in PBEsol, and corrected for its size", "program": "VASP 6.6.1, with our DFT code for the band gap and the permittivities, and pydefect 0.10.1 for the correction"}, "notes": ["Charges from +2 to −2 were calculated, in a supercell of 48 atoms whose images lie 10.7 Å apart. There, at one mean-value k-point, away from Γ, VASP relaxed 16 defect structures with PBEsol, and then, with r²SCAN+rVV10, the best at each charge that the defect held. A relaxation stops, often at its first step in the second functional, once it is predicted to gain under 4 meV more in the first or 8 meV in the second, and that gain is counted. One that runs out of steps may have up to 50 meV left. The size correction (after Kumagai and Oba) uses a static permittivity of 9.9 to 10.5 by axis.", "Only its likeliest places were calculated, so a lower one may have been missed. Only the nearest neighbours are listed, so longer bonds may be left out.", "The remaining notes are on the crystal's structure and ground state.", "The gap in r²SCAN+rVV10 is typically 20 to 30% too narrow, by our tests.", "With spin–orbit coupling a gap in r²SCAN+rVV10 is usually too narrow, so it needn't be nearer the real one than the gap without."], "caution": "Some of these results are doubtful; see the notes after them.", "structure": {"cell": {"a": 8.967, "b": 7.758, "c": 7.35}, "sites": [["Cd", "2a", 0, 0.1373, 0], ["Cd", "2a", 0, 0.8262, 0.4629], ["Cd", "4b", 0.2339, 0.6756, 0.0019], ["Te", "2a", 0, 0.1593, 0.6167], ["Te", "4b", 0.248, 0.3298, 0.1184], ["S", "2a", 0, 0.8284, 0.1166]], "relaxed_in": "r²SCAN+rVV10", "starting_structure": "a calculated one from the Alexandria database"}, "values": {"host_band_gap_eV": 1.64, "stable_charges": [0], "further_charges_may_be_stable": true, "transition_levels": []}, "ground_state": {"method": "r²SCAN+rVV10", "program": "our DFT code", "energy_above_hull_meV_per_atom": 14, "magnetic_order": "none"}, "notes_on_the_results": {"notes": ["VASP then ran HSE06 on four of the defect's structures and on the perfect cell, with the atoms held. Those are the states that were stable in r²SCAN or might become so, and the hybrid hasn't tested any other charge. The valence-band top is the perfect cell's highest level, moved by r²SCAN's step from its k-point to the true top, and the gap of 1.6 eV is HSE06's by our DFT code. These values leave out spin–orbit coupling, which narrows the ground state's gap by 0.19 eV.", "The defect is neutral at every Fermi level, with no level found in the gap. No positive state was found to be stable in the gap. No negative state was found to be stable in the gap (though the crossing (0/−2) lies only 0.14 eV inside the conduction band).", "Counting from the valence-band top, the study from r²SCAN+rVV10's energies, in the same gap, has (0/−2) at 1.55 eV.", "At a charge of 0, it has 1 S at 2.07 Å, and one S atom has moved 1.1 Å away from it.", "At a charge of +1, r²SCAN+rVV10's own state would be stable. It is left out, since this method can't put a further hole's energy on the same footing as the trapped first one's, so the defect may well turn positive.", "The remaining notes are on the crystal's structure and ground state.", "The ground state's band edges weren't searched for again with spin–orbit coupling, so its gap with that may be too wide."], "on_the_method": {"known_error": "This sort of defect wasn't checked systematically, but donors' levels deeper than 0.1 eV were 0.3 eV from measured ones on average, and anion vacancies' 0.5 eV."}}, "run_times": {"this_property": ["Our DFT code, r²SCAN single point, 2 runs (16 atoms): 22 s (3×3×3 k-mesh) and 55 s (96 k-points) on 4 vCPUs (AMD EPYC).", "Our DFT code, r²SCAN single point with band energies (16 atoms, 3×3×3 k-mesh, bands at 57 k-points): 32 s on 16 vCPUs (AMD EPYC).", "Our DFT code, r²SCAN single point with band energies (16 atoms, 3×3×3 k-mesh, bands at 4 k-points): 27 s on 4 vCPUs (AMD EPYC).", "Our DFT code, HSE06 single point (16 atoms, 36 k-points): 2.6 min on 32 vCPUs (AMD EPYC).", "Our DFT code, r²SCAN single point with band energies (16 atoms, 54 k-points, bands at 4 k-points): 31 s on 4 vCPUs (AMD EPYC).", "Our DFT code, r²SCAN DFPT Γ-point phonons, permittivity and Born charges with their ground state (16 atoms, 54 k-points, 250-point k-mesh for the density and further k-points of its own for the field's response): 7.2 min on 16 vCPUs (AMD EPYC).", "pydefect, finite-size charge corrections, 25 runs: 2 to 3 s each on 4 vCPUs, summing to 53 s.", "Its runs, timed or not, include those on the perfect crystal, and the semilocal search for the defect's structures."]}}